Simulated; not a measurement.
{"formula": "SrBi2TiO6", "space_group": "R3", "property": "spontaneous polarisation and its reversal", "method": {"name": "r²SCAN, by the Berry phase along a path from a relaxed non-polar structure, at 0 K", "program": "The DFT code, with our own scripts for that structure, the path, the branch and the barrier", "known_error": "In our tests on 22 ferroelectric phases, the polarisation at 0 K was typically 28% from the one measured at finite temperature and usually too high, by half or more in all five with barriers under 5 meV per atom. At worst it was 6.6 times the measured one in SrBi₂Ta₂O₉ and 3.5 times in Sn₂P₂S₆, or 1.9 and 2.3 times other published values, which we took up only after seeing those misses. No measurement tests the barrier or the field."}, "notes": ["The polarisation is the change from the reference, a non-polar structure halfway to the reversed crystal, on the one branch that the Berry phase follows over 7 points of a path from there to the crystal, which are interpolated and not relaxed. It is the charge that this route carries, and one that moves other atoms, or turns whole molecules, can give another size or the opposite sign.", "The reference was relaxed with its symmetry held, and is given with its own axes, origin and order of sites.", "The shifts of the crystal's sites run from the reference to the crystal, and are measured from the mean of the O atoms.", "The ideal field comes from the path's steepest slope of the energy against the polarisation, with the whole crystal turning over at once. Real crystals switch at far lower fields, by moving the walls between domains, if they don't break down first.", "Of four far references that were found, DFT was given only the two that a learned potential, PET-OMat, chose after relaxing each itself. No value here is the potential's.", "References were sought only in the crystal's primitive cell. An antipolar order that needs a larger cell wasn't tried, and could lie far lower, even below the crystal.", "Where a cation has a lone pair, as Pb, Bi and Sn can, r²SCAN can greatly overstate the polar distortion, as it did in PbTiO₃ and Sn₂P₂S₆.", "The values leave out spin–orbit coupling.", "The remaining notes are on the crystal's structure and ground state.", "With spin–orbit coupling a gap in r²SCAN is usually too narrow, so it needn't be nearer the real one than the gap without."], "caution": "Some of these results are doubtful; see the notes after them.", "structure": {"cell": {"a": 5.907, "c": 14.801}, "sites": [["Sr", "3a", 0, 0, 0], ["Bi", "3a", 0, 0, 0.2251], ["Bi", "3a", 0, 0, 0.7203], ["Ti", "3a", 0, 0, 0.5098], ["O", "9b", 0.0791, 0.6718, 0.2797], ["O", "9b", 0.0882, 0.3498, 0.1209]], "relaxed_in": "r²SCAN", "starting_structure": "a calculated one from the Alexandria database"}, "values": {"spontaneous_polarisation_μC_per_cm2": 109, "switching_barrier_upper_bound_meV_per_atom": 119, "polar_well_depth_upper_bound_meV_per_atom": -9.9, "ideal_switching_field_upper_bound_MV_per_cm": 46.0, "its_components_along_the_axes_μC_per_cm2": {"c": -109}, "quanta_between_branches_μC_per_cm2": {"c": 159}, "shifts_along_the_polarisation_Å": {"Sr": 0.5, "Bi1": 1.4, "Bi2": 0.41, "Ti": 0.35, "O1": 0.18, "O2": -0.18}, "reference_band_gap_eV": 2.98, "reference_energy_above_the_crystal_meV_per_atom": -9.9, "reference_structure": {"space_group": "R-3", "cell": {"a": 6.171, "c": 13.631}, "sites": [["Sr", "3a", 0, 0, 0], ["Bi", "6c", 0, 0, 0.2859], ["Ti", "3b", 0, 0, 0.5], ["O", "18f", 0.024, 0.2605, 0.5917]]}}, "ground_state": {"method": "r²SCAN", "program": "dft", "energy_above_hull_meV_per_atom": 130, "magnetic_order": "none"}, "notes_on_the_results": {"notes": ["Those differ slightly, which adds to the error of any difference between the runs, and can by itself fail a check.", "Barrier to reversal: at most 119 meV per atom, which is the rise out of the reference, since that lies lower. The crystal needs only 109 meV per atom, or less, to fall into it, over a hump at 43% of the way. The points between the two are interpolated and not relaxed, and another route could be easier.", "The path has a gap at every point that was calculated.", "Another reference, in space group R32, lies 225 meV per atom above the crystal. Its unrelaxed path's barrier is 225 meV per atom. By that route the polarisation would be 50.1 μC/cm² along +c, since other atoms end in other places, and so more or less charge is carried across the crystal.", "The search went on to far references, which take a large shear, or a shift of over 1.2 Å for some atom or 0.56 Å as a root mean square. Their paths' values are printed only for comparison, since a real crystal may well not switch by so long a route.", "A far one, in space group R-3m, lies 127 meV per atom above the crystal. Its unrelaxed path's barrier is 332 meV per atom, and it carries 109 μC/cm².", "A far one, in space group C2/m, lies 245 meV per atom above the crystal. Its unrelaxed path's barrier is 375 meV per atom, and it carries 50.1 μC/cm².", "The reference lies below the crystal, so the crystal is at best metastable.", "The remaining notes are on the crystal's structure and ground state.", "Without spin–orbit coupling, a wide gap in r²SCAN of an oxide of Bi is typically within about 10% of the measured edge of absorption."]}, "run_times": {"this_property": ["r²SCAN relaxation, 6 runs (10 atoms): from 5 s (4×4×4 k-mesh, 2 steps) to 40 s (4×4×4 k-mesh, 12 steps) on 4 vCPUs, summing to 1.7 min.", "r²SCAN relaxation, 3 runs (10 atoms): from 13 s (4×4×4 k-mesh, 5 steps) to 22 s (4×4×4 k-mesh, 15 steps) on 16 vCPUs (Intel Xeon), summing to 50 s.", "r²SCAN single point, 3 runs (10 atoms): from 9 s (6×6×6 k-mesh) to 11 s (7×7×7 k-mesh) on 4 vCPUs (AMD EPYC), summing to 29 s.", "r²SCAN single point with band energies, 8 runs (10 atoms): from 4 s (4×4×4 k-mesh, bands at 3 k-points) to 28 s (4×4×4 k-mesh, bands at 75 k-points) on 4 vCPUs, summing to 94 s.", "r²SCAN single point with band energies (10 atoms, 4×4×4 k-mesh, bands at 246 k-points): 17 s on 16 vCPUs (Intel Xeon).", "r²SCAN single point with Berry-phase polarisation, 23 runs (10 atoms): from 8 s (5×5×5 k-mesh) to 50 s (8×8×8 k-mesh) on 4 vCPUs, summing to 7.8 min.", "r²SCAN single point with Berry-phase polarisation, 8 runs (10 atoms, 8×8×8 k-mesh): 26 to 48 s each on 16 vCPUs, summing to 4.7 min.", "The learned potential PET-OMat, screening of polarisation-switching paths (10 atoms, 4 paths): 54 s on 4 vCPUs (AMD EPYC).", "r²SCAN single point with Berry-phase polarisation (10 atoms, 8×8×8 k-mesh): 58 s on 16 vCPUs (Intel Xeon).", "Together these used 2.6 vCPU-hours."]}}